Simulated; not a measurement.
{"step": "CCHC(C)O* → CHC* + CCO*", "face": "Ru(10-11)", "about": "Part of a network of reactions for the thermal atomic layer deposition of Ru on itself. The slab was cut from the crystal at rev-vdW-DF2's lattice (a = 2.711, c = 4.276 Å), and is 6.5 Å thick, with its lowest 50% of atoms held. In rev-vdW-DF2 its surface energy is 10% above that of the lowest face that was tried, (0001). In rev-vdW-DF2's tests of this slab with Cl, CO and an adatom, a finer k-mesh than the energies' moved an energy of adsorption by up to 0.02 eV (1.0%), a wider cell (where the site was the same) by 0.008 eV (0.4%), and more held layers by 0.09 eV (4.8%), where the percentages are of those energies' mean size.", "method": "Plane-wave PAW DFT in our DFT code. rev-vdW-DF2 made the structures and vibrations, from starts that learned potentials proposed, and r²SCAN+rVV10, optB88-vdW and RPBE are single points on those structures. optB88-vdW is close kin to rev-vdW-DF2, so their agreement shows little, and RPBE has no dispersion, so it binds large fragments too weakly. A star marks what is adsorbed. Each fragment is alone in its cell on a clean face, where a film that grows is crowded and rough. Energies are electronic, with no zero-point energy unless they say so. The slab is Ru56, with its lowest 28 atoms held, in a cell of 0.93 nm² by 22.5 Å, with a dipole correction. Its k-mesh is 2×2 shifted for structures and 3×3 for energies, which are extrapolated from a Gaussian smearing of 0.2 eV. Each energy had a search for lower electronic states. rev-vdW-DF2's also tested for a magnet, and the other methods have spin only where it found one. Wavenumbers are with the slab held still, so by the reduced mass the stretch of a bond to one of its atoms is too low, by up to about half where that atom is much the lighter. Reactants and products are each at their lowest found, and apart, from runs that aren't among those timed here. Atoms count as bonded within 1.22 times the sum of their covalent radii plus 0.1 Å, and hollows of different stacking aren't told apart.", "search": "The learned potential PET-MAD began 18 scans and 40 guesses with the bonds half made, and refined the lowest, which it also tried at 24 other places. Another learned potential climbed from 32 copies of the lowest tops. DFT tried 3 of the lowest paths, and a lower one may exist. Moves between sites and conformers are taken to be faster than the step. One calculator jumped between all these structures, which is the likely cause of any warning on its trajectory's energy.", "known_errors": ["Against 15 barriers of small molecules on Ru, Rh, Ir and NiAl, derived from measurements (three are those of functionals that match molecular beams, one of them RPBE), the mean absolute error was 0.41 eV (46% of the mean size) in rev-vdW-DF2, 0.50 (55%) in r²SCAN+rVV10, 0.35 (39%) in optB88-vdW and 0.16 (18%) in RPBE. On average rev-vdW-DF2 put the 7 from the gas 0.56 eV (77%) too low, the 5 splittings on the surface 0.29 eV (31%) too low and the 3 recombinations 0.28 eV (22%) too high. In rev-vdW-DF2, 29 differences between them of over 0.2 eV (0.87 on average) were 58% off, and 86% had the right sign. So rev-vdW-DF2 missed our pass mark (0.2 eV and 25%, with differences under 50% off and 85% right in sign). RPBE met it. Trends between faces are barely tested. No measured case had a halogen, a precursor or a large ligand, or was on Mo or a silicide.", "A random 162 steps were searched again on PET-MAD alone, about three times as hard and from another seed. In rev-vdW-DF2 its top was over 0.1 eV lower (about 14% of a typical barrier) in 24, and that much higher in 11. Only 10 of the lower ones were converged saddles that lead to the products, and those were at most 0.5 eV lower.", "As a test of the program alone, VASP made r²SCAN+rVV10 single points on the same structures for 1099 steps of smaller fragments without spin. Its barriers differed from our DFT code's by a mean 0.004 eV (0.6% of their mean size), and by at most 0.03."], "outcome": "The top is a saddle that was converged on DFT's forces, with a negative curvature along its mode. DFT relaxations from its two sides gave the structures before and after it. Those could stop at 0.05 eV/Å, so either may be a shelf and no true minimum.", "top_above_the_reactants_eV": {"rev-vdW-DF2": 0.76, "r²SCAN+rVV10": 0.8, "optB88-vdW": 0.75, "RPBE": 0.81, "range": "0.06 eV, 8% of their mean size (0.05 eV without RPBE)"}, "reaction_energy_eV": {"rev-vdW-DF2": -0.35, "r²SCAN+rVV10": -0.42, "optB88-vdW": -0.35, "RPBE": -0.38, "range": "0.07 eV, 19% of their mean size (0.07 eV without RPBE)", "signs": "agree"}, "rates": {"about": "By transition-state theory, at kT/h over the highest in free energy of the top and the two sides, with no tunnelling, diffusion or count of equivalent paths. Where two fragments meet, a constant is per site, and is to be multiplied by both coverages. The adsorbate's atoms vibrate harmonically on a rigid slab, with imaginary modes and those under 50 cm⁻¹ raised to that, which understates the entropy of what is loosely bound.", "°C": [200, 300, 400], "forward": {"rev-vdW-DF2_zero_point_change_to_the_top_eV": -0.08, "rev-vdW-DF2_prefactor_over_the_top_at_300_°C_per_s": "2.1e+13", "log10_rate_constant_per_s": {"rev-vdW-DF2": [6.0, 7.4, 8.3], "r²SCAN+rVV10": [5.6, 7.0, 8.0], "optB88-vdW": [6.0, 7.4, 8.3], "RPBE": [5.4, 6.9, 7.9], "range": [0.6, 0.5, 0.4], "range_without_RPBE": [0.4, 0.4, 0.3]}}, "backward": {"rev-vdW-DF2_zero_point_change_to_the_top_eV": -0.02, "rev-vdW-DF2_prefactor_over_the_top_at_300_°C_per_s": "1.9e+12", "log10_rate_constant_per_s": {"rev-vdW-DF2": [0.7, 2.7, 4.1], "r²SCAN+rVV10": [-0.5, 1.8, 3.3], "optB88-vdW": [0.7, 2.7, 4.2], "RPBE": [-0.1, 2.0, 3.6], "range": [1.2, 0.9, 0.9], "range_without_RPBE": [1.2, 0.9, 0.9]}}}, "in_rev-vdW-DF2": {"apart": {"CCHC(C)O*": "C to 4 Ru (×2); C to 1 Ru", "CHC*": "C to 4 Ru; C to 2 Ru", "CCO*": "C to 4 Ru"}, "along_the_path": {"before": {"eV_against_the_top_on_the_structures_mesh": -0.76, "parting_C2–C4_Å": 1.51, "bonded": "C to 4 Ru (×2); C to 1 Ru"}, "top": {"eV_against_the_top_on_the_structures_mesh": 0.0, "parting_C2–C4_Å": 2.05, "bonded": "C to 4 Ru (×2); C to 1 Ru"}, "after": {"eV_against_the_top_on_the_structures_mesh": -0.8, "parting_C2–C4_Å": 3.14, "bonded": "C to 4 Ru (×2); C to 2 Ru"}}, "at_the_top": {"bonds_to_the_slab_Å": {"C1–Ru(s)": [2.02, 2.11, 2.22, 2.35], "C2–Ru(s)": [2.14], "C5–Ru(s)": [2.13, 2.13, 2.16, 2.19]}, "own_bonds_Å": {"C1–C2": 1.38, "C2–H3": 1.09, "C4–C5": 1.42, "C4–O6": 1.18}, "bader_charge_e": -1.23, "bader_charges_e": {"C1": -0.5, "C2": -0.27, "H3": 0.12, "C4": 0.97, "C5": -0.49, "O6": -1.06}, "work_function_eV": {"clean": 5.2, "with_it": 5.33}, "d_band_centre_of_the_bonded_atoms_when_clean_eV": -1.38, "largest_move_of_a_slab_atom_Å": 0.09, "wavenumbers_cm-1": "534i 58 127 257 272 345 355 378 396 475 522 565 709 904 998 1291 1856 3085", "structure_Å": "C1 0.00 0.00 0.94; C2 1.08 -0.46 1.66; H3 1.63 -0.09 2.53; C4 0.63 -2.39 2.17; C5 0.16 -2.84 0.91; O6 0.87 -2.62 3.30; Ru(s) 1.42 1.24 -0.24; Ru(s) 1.45 -1.46 -0.20; Ru(s) -1.27 1.30 0.05; Ru(s) -1.23 -1.47 0.05; Ru(s) 1.41 -4.16 -0.25; Ru(s) -1.25 -4.20 0.05"}}, "run_times": ["a search for a fragment's poses with the learned potential PET-MAD (62 atoms): 318 s on 16 vCPUs (AMD EPYC).", "a search for a step's saddles with the learned potential PET-MAD (62 atoms): 318 s on 16 vCPUs (AMD EPYC).", "rev-vdW-DF2 search for a saddle and its ends in our DFT code, with the learned potential PET-MAD choosing the steps, 2 runs (62 atoms): 305 to 345 s each on 16 vCPUs (AMD EPYC, Intel Xeon).", "rev-vdW-DF2 relaxation of a slab in our DFT code (56 atoms): 27 s on 16 vCPUs (AMD EPYC).", "rev-vdW-DF2 single point on a slab in our DFT code, with a search for lower electronic states, 3 runs (56 to 62 atoms): 19 to 494 s each on 16 vCPUs (AMD EPYC, Intel Xeon).", "r²SCAN+rVV10 single point on a slab in our DFT code, with a search for lower electronic states, 2 runs (56 to 62 atoms): 134 to 189 s each on 16 vCPUs (AMD EPYC, Intel Xeon).", "optB88-vdW single point on a slab in our DFT code, with a search for lower electronic states, 2 runs (56 to 62 atoms): 45 to 46 s each on 16 vCPUs (AMD EPYC).", "RPBE single point on a slab in our DFT code, with a search for lower electronic states, 2 runs (56 to 62 atoms): 65 to 79 s each on 16 vCPUs (Intel Xeon).", "searches for saddles and their ends with a learned potential, and not DFT (62 atoms): 13 s on one shared H100.", "rev-vdW-DF2 force constants of an adsorbate by finite differences in our DFT code (62 atoms): 497 s on 16 vCPUs (AMD EPYC)."]}